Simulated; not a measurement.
{"formula": "ZnBeSi2N4", "space_group": "I-4", "property": "point defect", "of": {"defect": "Al on Zn's site"}, "method": {"name": "r²SCAN supercell at one k-point, searched from several starting structures in PBEsol, relaxed in VASP, given its energies by single points in our DFT code, corrected for its size, and set against HSE06's band edges", "program": "VASP 6.6.1 for the supercells' structures, with our DFT code for their energies, our DFT code for the band edges and the permittivity, and pydefect 0.10.1 for the correction", "known_error": "Twenty donors' levels were 0.15 eV from measured ones on average, but the seven deeper than 0.1 eV were 0.4 off and the worst 1.4; formation energies were 0.5 eV off for Schottky and Frenkel pairs, nearly all in halides, and a like calculation of neutral oxygen vacancies was 0.8 eV off. All those tests but the oxygen vacancies' had VASP's energies for the supercells, and not our DFT code's. The cells weren't relaxed again in our DFT code, which would usually change the energies only slightly."}, "notes": ["Charges from +1 to −1 were calculated, in a supercell of 96 atoms whose images lie 9.9 Å apart. There, at one mean-value k-point, away from Γ, VASP relaxed ten defect structures with PBEsol, and then, with r²SCAN, the best at each charge that the defect held. A relaxation stops, often at its first step in the second functional, once it is predicted to gain under 4 meV more in the first or 8 meV in the second, and that gain is counted. One that runs out of steps may have up to 50 meV left. The size correction (after Kumagai and Oba) uses a static permittivity of 8.7 to 9.1 by axis.", "Aligned by the mean electrostatic potential, HSE06's valence-band top lies 0.75 eV below r²SCAN's, and its conduction-band bottom 0.01 eV below r²SCAN's, whose gap is 4.04 eV with the supercell's settings. Unless it is said below, a deep level stays put while those edges move, so its depth changes by that edge's shift.", "The remaining notes are on the crystal's structure and ground state.", "The gap in r²SCAN is typically 20 to 30% too narrow, by our tests."], "caution": "Some of these results are doubtful; see the notes after them.", "values": {"host_band_gap_eV": 4.79, "stable_charges": [1, 0], "transition_levels": [{"charges": "+1/0", "above_valence_band_eV": 4.71, "below_conduction_band_eV": 0.07, "kind": "shallow donor"}], "formation_energy_with_fermi_level_at_valence_band_top_eV": {"+1": -2.87, "0": 1.84}, "formation_energy_with_fermi_level_in_mid_gap_eV": -0.47, "growth_for_these_energies": {"favours_the_defect": "most", "chemical_potentials_from_elements_at_0_K_eV": {"Al": -1.95, "Zn": 0.0}, "in_equilibrium_with": ["the phases into which the crystal would decompose, in its place", "elemental Zn", "solid ZnSiN₂ from the Materials Project", "solid AlN from the Materials Project", "solid Si₃N₄ from the Materials Project"]}}, "structure": {"cell": {"a": 4.24, "c": 8.256}, "sites": [["Zn", "2a", 0, 0, 0], ["Be", "2c", 0, 0.5, 0.25], ["Si", "2b", 0, 0, 0.5], ["Si", "2d", 0, 0.5, 0.75], ["N", "8g", 0.219, 0.2311, 0.6336]], "relaxed_in": "r²SCAN", "starting_structure": "a calculated one from the Open Quantum Materials Database"}, "ground_state": {"method": "r²SCAN", "program": "our DFT code", "energy_above_hull_meV_per_atom": 51, "magnetic_order": "none"}, "notes_on_the_results": {"notes": ["The formation energies and levels are from single points in our DFT code with r²SCAN, at the same k-point, on the structures that VASP relaxed: the perfect cell's and the defect's at charges of +1 and −1. The elements' energies are our DFT code's too, as the chemical potentials are. The structures, the spins, the orbitals that decide which states count and the band masses are VASP's. So are r²SCAN's own gap and band edges above.", "The level (+1/0) is shallow: no deeper state of its electron was found by a search that began in PBEsol, and a hydrogen-like model with a calculated band mass of 0.44 free-electron masses binds it by roughly 0.075 eV.", "At a charge of +1, it has 4 N at 1.89 Å, where Zn had 4 N at 1.98 Å.", "These energies put the crystal 51 meV per atom above its competing phases of other formulas, so it is taken as level with them, which narrows the chemical potentials' range or fixes them.", "With the Fermi level at the valence-band top, the formation energy is 7.28 eV at a charge of −1. By these runs that charge is never stable, and in a larger cell the defect may not keep it.", "N₂ is taken as no richer than at 1000 K and 1 bar, and all else is at 0 K. With the Fermi level less than 2.87 eV above the valence-band top its energy is below zero, so it would form until it had pushed the Fermi level back. No growth is in equilibrium with so unstable a crystal. Its own atoms' chemical potentials are on average 0.05 eV higher than those that are used, and one element's may be many times that, which would shift the formation energies, but not the levels.", "Only the nearest neighbours are listed, so longer bonds may be left out. HSE06 often makes so wide a gap too narrow, by a few tenths of an eV or, in the widest, by over 2 eV, so levels may lie further from one edge or both than is given, and one just inside the true gap may be missed. The edges' error also passes into the formation energies of charged states, and of those with a shallow or localised carrier."]}, "run_times": {"this_property": ["Our DFT code, r²SCAN single point, 4 runs: from 6 s (8 atoms, 128 k-points) to 30 s (96 atoms, 1 k-point, charged cell) on 4 vCPUs (Intel Xeon), summing to 90 s.", "Our DFT code, HSE06 single point with band energies (8 atoms, 75 k-points, bands at 3 k-points): 19 s on 16 vCPUs (AMD EPYC).", "Our DFT code, r²SCAN single point with band energies (8 atoms, 245 k-points, bands at 4 k-points): 7 s on 4 vCPUs (AMD EPYC).", "Our DFT code, r²SCAN DFPT Γ-point phonons, permittivity and Born charges with their ground state (8 atoms, 128 k-points, further k-points of its own for the field's response): 12 s on 16 vCPUs (AMD EPYC).", "pydefect, finite-size charge corrections, 12 runs: 2 to 3 s each on 4 vCPUs, summing to 30 s.", "Its runs, timed or not, include those on the perfect crystal, and any on an element, but not those behind its hull of competing phases."]}}